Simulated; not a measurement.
{"material": "amorphous Si₀.₅Ti₀.₅O₁.₂₂N₀.₅₂ on 4H-SiC", "family": "amorphous insulators on GaN and silicon carbide", "design": {"channel": "4H-SiC", "host": "Si", "guest": "Ti", "share": 0.5, "nitrogen": 0.3}, "what": "one cell of amorphous Si₀.₅Ti₀.₅O₁.₂₂N₀.₅₂", "formula": "Ti21N22O51Si21", "method": "Quenched from the melt with the learned potential PET-MAD, which also gave the vibrations, and relaxed with its cell in r²SCAN (our DFT code). The gap with vibrations is from one snapshot, so its difference from the gap at rest is noisy. A gap is at Γ. It passes over one filled level for every 20 anions, and up to as many empty ones that are spread over fewer than ten atoms. The optical permittivity is from r²SCAN in VASP.", "check_against_measurements": {"summary": "Barriers for holes were compared with 18 photoemission values from three groups, mostly of simple oxides on GaN. A change of insulator within one group's values was 0.63 eV off, against 1.03 eV for predicting no change, but among the metal oxides alone it was hardly better than predicting no change. Barriers for electrons failed the same check (1.6 eV off, no better than no change), and oxynitrides, the interface's own dipole and the other properties are unchecked.", "properties": {"barrier for holes": {"bar": "missed, with an error in a change of 0.63 eV, where 0.5 was allowed and predicting no change gives 1.03", "least_change_taken_as_resolved": "0.65 eV"}}, "failed": {"barrier for electrons": "an error in a change of 1.63 eV, against a bar of 0.50 and 1.60 for predicting no change"}}, "known_limit": "Against 12 measured cases on GaN and SiC, ten of this method's conduction edges were within about 0.8 eV, as often high as low. MgO's was about 3 eV too low, and that of an oxide of Al and Ti 1.5 eV too high. So a change in the barrier for electrons between insulators was no better than predicting none.", "caveats": ["By our own rule, a cell is partly crystallised if its cations' strongest Bragg peak is over half a perfect crystal's. Glassy ones have 0.15 to 0.4 of it, and some lie between.", "The hybrid's gaps of these glasses can miss those of real films by about 2 eV either way. Silica's is 9.9 eV against a measured 8.9 (Afanas'ev and Stesmans, 2000), and MgO's barriers on GaN are 2.3 eV for holes and 0.1 for electrons, against a measured 1.2 and 2.8 (Supardan and colleagues, 2019)."], "quench_ps": 13.8, "partly_crystallised": false, "density_g_cm3": 2.887, "optical_permittivity_zz": 3.933, "gap_ev": {"r2scan": 2.437, "hse06": 3.467, "dielectric_dependent_pbe0": 4.269, "dielectric_dependent_pbe0_with_vibrations": 4.423}, "cations": {"Si": {"anions_around": 4.0, "median_bond_angstrom": 1.652}, "Ti": {"anions_around": 4.905, "median_bond_angstrom": 1.937}}, "largest_force_left_ev_angstrom": 0.045, "structure_from_learned_potential": {"lattice_angstrom": [[11.628, 0.0, 0.0], [0.0, 11.628, 0.0], [0.0, 0.0, 11.628]], "sites_fractional": [["N", 0.7056, 0.982, 0.1336], ["Ti", 0.3731, 0.8399, 0.5722], ["Ti", 0.3037, 0.0322, 0.725], ["O", 0.8442, 0.9372, 0.4679], ["O", 0.3015, 0.147, 0.5825], ["N", 0.8714, 0.2238, 0.0844], ["O", 0.4768, 0.8694, 0.2174], ["Si", 0.7535, 0.6563, 0.37], ["O", 0.091, 0.5097, 0.4982], ["N", 0.2519, 0.2908, 0.3519], ["N", 0.1539, 0.1002, 0.7374], ["O", 0.2618, 0.484, 0.9233], ["O", 0.7091, 0.7458, 0.2692], ["O", 0.117, 0.7046, 0.4041], ["N", 0.3192, 0.9513, 0.8768], ["Ti", 0.0745, 0.9236, 0.6479], ["O", 0.272, 0.536, 0.3611], ["O", 0.9865, 0.3502, 0.8951], ["O", 0.5301, 0.5489, 0.1409], ["Ti", 0.3566, 0.9312, 0.2897], ["Ti", 0.1409, 0.164, 0.5838], ["Si", 0.9977, 0.7716, 0.4355], ["Ti", 0.7182, 0.5722, 0.1354], ["O", 0.6495, 0.1933, 0.0299], ["Si", 0.3361, 0.8078, 0.889], ["O", 0.3019, 0.6202, 0.1427], ["Si", 0.7517, 0.292, 0.0217], ["Si", 0.1358, 0.5687, 0.3803], ["Si", 0.1708, 0.2212, 0.2564], ["O", 0.0139, 0.8846, 0.3466], ["N", 0.406, 0.5246, 0.7515], ["O", 0.1643, 0.4741, 0.7207], ["O", 0.8729, 0.6027, 0.132], ["O", 0.6841, 0.0891, 0.6784], ["N", 0.5597, 0.3454, 0.6975], ["Si", 0.1462, 0.4207, 0.5912], ["O", 0.2372, 0.8962, 0.6498], ["O", 0.3695, 0.7636, 0.7572], ["O", 0.9927, 0.9591, 0.1378], ["Ti", 0.5876, 0.9752, 0.7138], ["N", 0.0834, 0.2909, 0.1608], ["Si", 0.2851, 0.4502, 0.7894], ["N", 0.0626, 0.3012, 0.5783], ["O", 0.3205, 0.3137, 0.7852], ["Si", 0.3818, 0.1909, 0.1221], ["N", 0.5011, 0.1291, 0.1861], ["N", 0.7023, 0.418, 0.0835], ["O", 0.7697, 0.3129, 0.8849], ["Ti", 0.9436, 0.045, 0.42], ["Si", 0.4178, 0.1112, 0.5154], ["Si", 0.5665, 0.3557, 0.553], ["Si", 0.031, 0.086, 0.8207], ["N", 0.4857, 0.2461, 0.4826], ["O", 0.4058, 0.3267, 0.1132], ["O", 0.8847, 0.6944, 0.4041], ["Ti", 0.557, 0.4761, 0.8068], ["O", 0.6407, 0.3071, 0.2821], ["Si", 0.6021, 0.0755, 0.0909], ["Ti", 0.2198, 0.6017, 0.0126], ["O", 0.2802, 0.3979, 0.5603], ["O", 0.6097, 0.8699, 0.8333], ["O", 0.4078, 0.0671, 0.382], ["O", 0.6511, 0.9022, 0.5893], ["N", 0.8584, 0.3675, 0.6772], ["O", 0.645, 0.0764, 0.4071], ["Ti", 0.8958, 0.3053, 0.5438], ["Si", 0.886, 0.3053, 0.8027], ["O", 0.0629, 0.1169, 0.9536], ["O", 0.0543, 0.541, 0.2702], ["O", 0.0091, 0.8038, 0.5703], ["O", 0.3694, 0.1559, 0.9869], ["O", 0.5248, 0.9987, 0.0017], ["Ti", 0.5546, 0.1726, 0.3379], ["O", 0.5182, 0.3744, 0.9163], ["Si", 0.5845, 0.7535, 0.912], ["O", 0.0742, 0.565, 0.0469], ["Ti", 0.347, 0.3801, 0.4188], ["N", 0.4637, 0.0991, 0.7915], ["O", 0.0504, 0.7458, 0.1725], ["Ti", 0.7308, 0.0256, 0.5352], ["O", 0.5122, 0.4821, 0.5099], ["O", 0.4827, 0.6566, 0.3584], ["O", 0.9236, 0.1684, 0.7848], ["Ti", 0.9407, 0.2481, 0.2546], ["N", 0.8663, 0.102, 0.2798], ["Ti", 0.4667, 0.2654, 0.8078], ["O", 0.4541, 0.4289, 0.2945], ["N", 0.4438, 0.9867, 0.6003], ["Si", 0.5355, 0.6216, 0.4834], ["N", 0.8749, 0.3436, 0.3646], ["Ti", 0.5431, 0.3951, 0.1542], ["O", 0.6717, 0.6553, 0.4835], ["O", 0.8584, 0.146, 0.5195], ["O", 0.2256, 0.7381, 0.9329], ["O", 0.34, 0.8503, 0.4214], ["O", 0.2659, 0.1423, 0.1844], ["Si", 0.4212, 0.0439, 0.921], ["Si", 0.4573, 0.6569, 0.7238], ["Ti", 0.6326, 0.8315, 0.1605], ["Si", 0.0735, 0.8758, 0.2151], ["O", 0.0684, 0.1561, 0.3318], ["Si", 0.7375, 0.3892, 0.3554], ["N", 0.0665, 0.0327, 0.5333], ["N", 0.4658, 0.6992, 0.5839], ["Ti", 0.8597, 0.0482, 0.1376], ["O", 0.4495, 0.7703, 0.9606], ["O", 0.2106, 0.9061, 0.2249], ["O", 0.6944, 0.3616, 0.4909], ["Ti", 0.023, 0.2564, 0.0159], ["Si", 0.0084, 0.6131, 0.1588], ["O", 0.9973, 0.9538, 0.7853], ["N", 0.658, 0.7297, 0.0389], ["Ti", 0.4033, 0.5739, 0.254], ["N", 0.7274, 0.5269, 0.3031], ["N", 0.5803, 0.6439, 0.8101]]}, "structure_after_r2scan": {"lattice_angstrom": [[11.493, -0.129, -0.152], [-0.129, 11.54, 0.169], [-0.152, 0.169, 11.8]], "sites_fractional": [["N", 0.6999, 0.976, 0.1392], ["Ti", 0.3748, 0.8427, 0.5684], ["Ti", 0.3034, 0.0264, 0.7238], ["O", 0.8401, 0.9361, 0.4714], ["O", 0.3014, 0.1485, 0.5849], ["N", 0.8699, 0.2203, 0.0852], ["O", 0.4722, 0.8621, 0.2145], ["Si", 0.7557, 0.6544, 0.3672], ["O", 0.0926, 0.5126, 0.4933], ["N", 0.252, 0.2931, 0.3526], ["N", 0.1536, 0.0979, 0.7367], ["O", 0.2589, 0.4718, 0.9213], ["O", 0.7111, 0.7458, 0.2659], ["O", 0.1246, 0.7102, 0.4017], ["N", 0.3166, 0.9441, 0.8734], ["Ti", 0.0722, 0.9227, 0.6473], ["O", 0.2763, 0.5405, 0.3614], ["O", 0.9826, 0.3483, 0.8978], ["O", 0.531, 0.5515, 0.1416], ["Ti", 0.3641, 0.9416, 0.2845], ["Ti", 0.14, 0.1685, 0.5866], ["Si", 0.0035, 0.7711, 0.4342], ["Ti", 0.72, 0.5763, 0.1318], ["O", 0.6419, 0.1923, 0.0446], ["Si", 0.3403, 0.8009, 0.8799], ["O", 0.3022, 0.6148, 0.1356], ["Si", 0.7471, 0.2906, 0.025], ["Si", 0.1405, 0.5739, 0.3782], ["Si", 0.169, 0.2243, 0.2575], ["O", 0.0138, 0.8883, 0.3473], ["N", 0.4086, 0.5289, 0.7558], ["O", 0.1663, 0.4788, 0.7148], ["O", 0.8748, 0.6063, 0.1324], ["O", 0.6847, 0.0943, 0.6763], ["N", 0.5636, 0.3544, 0.6944], ["Si", 0.1463, 0.4239, 0.5891], ["O", 0.2364, 0.8943, 0.6458], ["O", 0.3816, 0.7698, 0.75], ["O", 0.9925, 0.9708, 0.1434], ["Ti", 0.5891, 0.9797, 0.7196], ["N", 0.0822, 0.2936, 0.159], ["Si", 0.2856, 0.4503, 0.7886], ["N", 0.0576, 0.3038, 0.5805], ["O", 0.3185, 0.3132, 0.7792], ["Si", 0.3769, 0.182, 0.1238], ["N", 0.4896, 0.1086, 0.1934], ["N", 0.7016, 0.4181, 0.083], ["O", 0.764, 0.3038, 0.8884], ["Ti", 0.9396, 0.048, 0.4217], ["Si", 0.4167, 0.1157, 0.5195], ["Si", 0.5715, 0.3602, 0.5515], ["Si", 0.0312, 0.0823, 0.8209], ["N", 0.4892, 0.2486, 0.4858], ["O", 0.4143, 0.3172, 0.1139], ["O", 0.89, 0.6912, 0.4007], ["Ti", 0.5637, 0.4781, 0.8061], ["O", 0.6384, 0.3038, 0.2854], ["Si", 0.5939, 0.0689, 0.0985], ["Ti", 0.2202, 0.5926, 0.0052], ["O", 0.2792, 0.3961, 0.5591], ["O", 0.6176, 0.8765, 0.8416], ["O", 0.4033, 0.0758, 0.3877], ["O", 0.651, 0.8994, 0.6038], ["N", 0.8515, 0.3622, 0.6801], ["O", 0.6405, 0.0718, 0.412], ["Ti", 0.8886, 0.3057, 0.5488], ["Si", 0.8803, 0.2998, 0.8068], ["O", 0.0649, 0.1141, 0.9518], ["O", 0.0596, 0.546, 0.2674], ["O", 0.013, 0.8004, 0.5668], ["O", 0.3563, 0.1434, 0.9938], ["O", 0.5194, 0.9946, 0.0051], ["Ti", 0.5494, 0.1683, 0.3417], ["O", 0.5192, 0.3675, 0.9064], ["Si", 0.591, 0.7529, 0.9109], ["O", 0.0721, 0.5717, 0.0449], ["Ti", 0.3473, 0.3836, 0.4206], ["N", 0.4612, 0.0997, 0.7976], ["O", 0.051, 0.7549, 0.1711], ["Ti", 0.7295, 0.0211, 0.5399], ["O", 0.5146, 0.4854, 0.5059], ["O", 0.4849, 0.6613, 0.3547], ["O", 0.9214, 0.1647, 0.7872], ["Ti", 0.9382, 0.2513, 0.2532], ["N", 0.8572, 0.1047, 0.283], ["Ti", 0.4666, 0.2656, 0.797], ["O", 0.452, 0.4294, 0.294], ["N", 0.4452, 0.9909, 0.6044], ["Si", 0.5374, 0.6271, 0.4803], ["N", 0.8766, 0.3423, 0.3634], ["Ti", 0.5452, 0.3967, 0.161], ["O", 0.6768, 0.6571, 0.4795], ["O", 0.8564, 0.1456, 0.5219], ["O", 0.2288, 0.7228, 0.9139], ["O", 0.35, 0.8595, 0.42], ["O", 0.2601, 0.1432, 0.1905], ["Si", 0.4147, 0.0414, 0.9238], ["Si", 0.465, 0.6608, 0.7199], ["Ti", 0.6261, 0.8253, 0.1596], ["Si", 0.0738, 0.8831, 0.2188], ["O", 0.0642, 0.1591, 0.3316], ["Si", 0.7394, 0.3894, 0.3546], ["N", 0.0666, 0.0354, 0.5327], ["N", 0.469, 0.701, 0.5798], ["Ti", 0.8537, 0.0496, 0.1443], ["O", 0.4535, 0.7622, 0.9549], ["O", 0.2135, 0.9126, 0.2287], ["O", 0.6998, 0.3656, 0.4902], ["Ti", 0.0226, 0.2508, 0.0165], ["Si", 0.013, 0.6199, 0.1562], ["O", 0.9941, 0.9511, 0.781], ["N", 0.6616, 0.726, 0.0403], ["Ti", 0.4058, 0.5762, 0.2504], ["N", 0.7257, 0.5268, 0.3014], ["N", 0.5897, 0.6479, 0.8076]]}, "run_times": ["r²SCAN and HSE06 on the channel's crystal in our DFT code (8 atoms): 8 s on 16 vCPUs (Intel Xeon).", "melt, quench and vibrations of the glass with PET-MAD, 6 runs (115 atoms): 1,496 to 3,101 s each on 4 vCPUs (AMD EPYC).", "r²SCAN relaxation of the glass in our DFT code, 6 runs (115 atoms): 349 to 1,073 s each on 16 vCPUs (Intel Xeon).", "levels of the glass in our DFT code, once with HSE06 and twice with dielectric-dependent PBE0, 6 runs (115 atoms): 582 to 804 s each on 16 vCPUs (Intel Xeon).", "melt and quench of the insulator on the channel with PET-MAD, 10 runs (288 atoms): 1,147 to 1,792 s each on 16 vCPUs (AMD EPYC).", "r²SCAN relaxation of the stack in our DFT code, 10 runs (384 atoms): 195 to 836 s each on 16 vCPUs (Intel Xeon)."]}